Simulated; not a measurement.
{"formula": "Sc5Ni2", "space_group": "Ibam", "property": "Bader charges", "method": {"name": "r²SCAN, with Bader's analysis of the density", "program": "our DFT code", "known_error": "In our tests on over 100 crystals, our DFT code's and VASP's mean charges of an element differed by 0.01 e in the median, and by about 0.3 e at most, in perchlorates, where our DFT code's match a calculation with all the electrons."}, "notes": ["Sites are numbered by element in the order of the structure's list, and are given only where an element's atoms differ by 0.05 e or more.", "A Bader charge is not an oxidation state: in a salt it's usually smaller, and in an alloy it also counts how the atoms share the space.", "Our own script averages the atoms' charges, and gives any maximum of the density on a bond between two like atoms of a non-metal or metalloid to those atoms.", "Electrons between the atoms, as in an electride, count as an atom's unless the density has a maximum there."], "caution": "The crystal's structure or ground state is in some doubt; see the notes after the results.", "structure": {"cell": {"a": 6.284, "b": 13.823, "c": 6.23}, "sites": [["Sc", "4a", 0, 0, 0.25], ["Sc", "8g", 0, 0.2233, 0.25], ["Sc", "8j", 0.131, 0.4094, 0], ["Ni", "8j", 0.2464, 0.1252, 0]], "relaxed_in": "r²SCAN", "starting_structure": "a calculated one from the Alexandria database"}, "values": {"mean_charges_e": {"Sc": 1.22, "Ni": -3.06}, "charges_of_unlike_sites_e": {"Sc1": 1.24, "Sc2": 1.25, "Sc3": 1.19}, "mean_basin_volumes_Å3": {"Sc": 13.7, "Ni": 33.4}}, "ground_state": {"method": "r²SCAN", "program": "our DFT code", "energy_above_hull_meV_per_atom": 36, "magnetic_order": "none"}, "notes_on_the_results": {"notes": ["The remaining notes are on the crystal's structure and ground state.", "Another structure of this formula, one from Alexandria in space group C2/c, lies 26 meV per atom below the crystal."]}, "run_times": {"this_property": ["Our DFT code, r²SCAN single point with Bader charges (14 atoms, 320 k-points): 40 s on 16 vCPUs (Intel Xeon)."]}}